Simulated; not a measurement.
{"formula": "GdCu2Si2", "space_group": "I4/mmm", "property": "surface energy and work function", "of": {"face": "(1 0 1)", "terminations": ["Gd, with Cu at 0.92 Å beneath it as cut", "Cu, with Si at 0.49 Å beneath it as cut"]}, "method": {"name": "r²SCAN on a slab", "program": "dft", "known_error": "In our r²SCAN tests on four faces of Fe and Ni, work functions were 0.25 to 1.0 eV too low, and Fe's mean surface energy matched measurement; other magnets' are untested."}, "notes": ["The slab was started in the crystal's magnetic order, and no other was tried at the face.", "The surface stress is rough: in our test on one face of a metal, it went from 0.8 to 1.9 N/m with the mesh and the thickness.", "The moments are sizes, for each element's outermost atoms, however deep those lie. Each is within a sphere whose radius is about 0.4 of its atom's shortest bond, so a change in that bond at the face changes the value by that alone.", "The cut breaks 18.8 Gd–Cu (3.18 Å), 18.8 Gd–Si (3.06 Å), 9.4 Cu–Cu (2.82 Å) and 9.4 Cu–Si (2.38 Å) bonds per nm², for the two new faces together.", "The slab's two sides differ, so its energy and stress are their means, and any pair of numbers is in the order of the terminations.", "The slab is bare and stoichiometric. A learned potential (PET-OMat, with Tb for Gd) chose its cut and starting positions, from which r²SCAN relaxed it, with its middle held. A reconstruction may have been missed, and no other thickness was tried.", "The remaining notes are on the crystal's structure and ground state.", "r²SCAN can choose the wrong magnetic order in a metal."], "structure": {"cell": {"a": 3.991, "c": 9.901}, "sites": [["Gd", "2a", 0, 0, 0], ["Cu", "4d", 0, 0.5, 0.25], ["Si", "4e", 0, 0, 0.3807]], "relaxed_in": "r²SCAN", "starting_structure": "a calculated one from the Materials Project", "slab": {"atoms": 20, "thickness_A": 14.8, "surface_cell": {"a": 3.99, "b": 5.7, "gamma": 110.5}}}, "values": {"mean_surface_energy_J_per_m2": 1.73, "work_function_eV": [2.62, 4.85], "mean_tensile_surface_stress_averaged_over_directions_N_per_m": 0.8, "outer_atoms_move_out_from_slab_middle_A": [{"Gd": -0.19}, {"Cu": -0.32}], "moment_within_spheres_of_topmost_atoms_μB": [{"Gd": 7.18}, {"Gd": 7.05}], "their_moment_within_spheres_in_the_crystal_μB": [{"Gd": 7.08}, {"Gd": 7.08}]}, "ground_state": {"method": "r²SCAN", "program": "dft", "energy_above_hull_meV_per_atom": 0, "magnetic_order": "antiferromagnetic"}, "notes_on_the_results": {"notes": ["Another cut of this face gives 1.68 J/m²."]}, "run_times": {"this_property": ["The learned potential PET-OMat, first guess at the structure, which DFT may not use (10 atoms): 7 s on 4 vCPUs (AMD EPYC).", "The learned potential PET-OMat, screening and relaxations of candidate slabs, 4 runs: from 32 s (at most 96 atoms, 1 face) to 99 s (at most 96 atoms, 12 faces) on 16 vCPUs, summing to 4.1 min.", "r²SCAN relaxation in a fixed cell, 5 runs (spin-polarised, cell with vacuum): from 33 s (30 atoms, 50 k-points, 4 steps) to 3.4 min (30 atoms, 50 k-points, 5 steps) on 16 vCPUs, summing to 11 min.", "r²SCAN single point, 9 runs (spin-polarised): from 33 s (10 atoms, 1,372 k-points) to 5.2 min (40 atoms, 84 k-points, cell with vacuum) on 16 vCPUs, summing to 21 min.", "Together these used 9.6 vCPU-hours.", "These runs were for 5 cuts of its faces together."]}}